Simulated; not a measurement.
{"formula": "RbSm2Ag3Se5", "space_group": "Cmcm", "property": "lattice thermal conductivity", "of": {"temperature_K": 600}, "method": {"name": "the phonons' Boltzmann equation with three-phonon, four-phonon and isotope scattering, and wave-like tunnelling between branches, on forces from r²SCAN+rVV10", "program": "Our DFT code, phono3py 4.13 and FourPhonon 1.3, with our own scripts for the force constants", "known_error": "In our tests near 300 K, some in PBEsol, crystals that were too anharmonic for this method or had imaginary modes came out at 0.3 to 4 times the measured value."}, "notes": ["An element's sites are numbered in the order in which the structure lists them.", "Wavevectors q are in the reciprocal axes of the conventional cell.", "Our tests of these vibrations against measurement had no crystal with a partly filled 4f shell in the core.", "The remaining notes are on the crystal's structure and ground state.", "Sm is calculated as trivalent, with its 4f electrons held in the core, so their moment and levels are left out. Its PAW file is pslibrary's, regenerated with an added f projector that was set by agreement with VASP.", "Sm's empty 4f level may really lie below the conduction band, and narrow the gap.", "r²SCAN+rVV10 puts Cu's and Ag's filled d levels too high, so such a compound's gap is typically 0.6 to 1.1 eV too narrow, and can close."], "caution": "Some of these results are doubtful; see the notes after them.", "values": {"conductivity_W_per_m_K": null}, "structure": {"cell": {"a": 4.321, "b": 15.173, "c": 17.437}, "sites": [["Rb", "4c", 0, 0.0619, 0.25], ["Ag", "4c", 0, 0.3377, 0.25], ["Ag", "8f", 0, 0.4149, 0.5351], ["Sm", "8f", 0, 0.1911, 0.5957], ["Se", "4c", 0, 0.7395, 0.25], ["Se", "8f", 0, 0.1774, 0.0715], ["Se", "8f", 0, 0.4369, 0.1214]], "relaxed_in": "r²SCAN+rVV10", "starting_structure": "a measured one from the Crystallography Open Database"}, "ground_state": {"method": "r²SCAN+rVV10", "program": "our DFT code", "energy_above_hull_meV_per_atom": 0, "magnetic_order_without_4f_moments": "none"}, "notes_on_the_results": {"notes": ["The conductivity isn't settled, since in displacements as large as thermal motion's at 600 K the cubic forces are 33.0% of the harmonic ones, and we trust force constants of the lattice at rest only up to 30%. The fitted force constants give no imaginary phonon.", "Its phonons' widths are on average 10.3% of their frequencies, where we trust this perturbation theory only up to 8%. The solution itself came to 0.50 W/(m K), as a mean over directions. That and the figures below may be far off, and count as no values. In our tests, crystals that were too anharmonic mostly came out at 0.4 to 0.9 times their measured conductivities, but CuI at 4 times. The force constants were fitted to the forces in 64 randomly displaced supercells, with Born charges found by perturbation theory in our DFT code with r²SCAN.", "By direction, the solution came to 0.68 W/(m K) along a, 0.36 along b and 0.48 along c.", "The heat capacity is 1.58 MJ/(m³ K). In displacements as large as classical thermal motion's, the cubic forces are 33% of the harmonic ones. The strongest bonds set that figure, which says little of a loosely held atom. Over all the modes, most of which carry little heat, the phonons' widths are on average 10.3% of their frequencies. Four-phonon collisions make 19% of the scattering of those that carry the heat.", "Half of the heat is carried by phonons below 27 cm⁻¹, and nine tenths below 68, in a spectrum that reaches 198. Half is carried by free paths of over 9.9 nm, in modes that hold 0.48% of the heat capacity. Half is carried by phonons that are faster than 1.6 km/s, and half by those that live longer than 5.4 ps. These medians follow whichever modes still carry the heat, so more scattering can raise them.", "By frequency, 28% of the heat is carried below 20 cm⁻¹, and from there, in steps of 10 cm⁻¹, the shares are 34, 13, 9, 4, 2, 3 and 2%, with 5% above 90. By branch, counted from the lowest at each wavevector, the first 6 carry 22, 21, 18, 5, 13 and 3%, and the other 60 together 18%.", "These are the 8 modes with the largest shares of the heat on this mesh of 234 wavevectors, each with its number of equivalent wavevectors, its frequency, speed and lifetime, and their joint share: branch 5 at q = (1/13, 0, 1/3), ×4, 29 cm⁻¹, 3.1 km/s, 9.3 ps, 5.5%; branch 3 at q = (1/13, 0, 0), ×2, 22 cm⁻¹, 3.6 km/s, 12 ps, 5.0%; branch 2 at q = (1/13, 0, 0), ×2, 11 cm⁻¹, 1.9 km/s, 38 ps, 4.2%; branch 1 at q = (1/13, 1/3, 1/3), ×8, 19 cm⁻¹, 1.6 km/s, 13 ps, 3.7%; branch 3 at q = (0, 1/3, 0), ×2, 23 cm⁻¹, 3.0 km/s, 9.9 ps, 3.6%; branch 1 at q = (1/13, 1/3, 0), ×4, 16 cm⁻¹, 1.6 km/s, 22 ps, 3.5%; branch 1 at q = (0, 0, 1/3), ×2, 12 cm⁻¹, 1.8 km/s, 29 ps, 3.5%; branch 2 at q = (1/13, 0, 1/3), ×4, 19 cm⁻¹, 1.9 km/s, 11 ps, 2.4%. The modes nearest Γ also stand for the longer waves that the mesh misses, so their shares, and those of the lowest frequencies, depend on the mesh. The four-phonon rates are sampled at random, so the lifetime and share of a mode that is scattered mostly that way can be far off.", "It would be 16% higher without four-phonon scattering, the same with one isotope of each element, and 1% lower by relaxation times, which treat every collision as resisting the flow. Tunnelling between modes gives 37% of it, or 0.19 W/(m K), which is left out of the shares of the heat above. Our own correction for the longest sound waves, which phono3py's mesh samples poorly, gives 12% of the conductivity. In grains of 100 nm, whose walls scatter every phonon, it is 0.45 W/(m K), or 90% as much. That includes 0.19 W/(m K) of tunnelling, which was calculated again with the walls' scattering added to the modes' widths. Of the heat in those grains, tunnelling aside, half is carried below 29 cm⁻¹ and nine tenths below 74, and the lowest three branches carry 58%. With tunnelling, the conductivity within such a grain is 0.61 W/(m K) along a, 0.32 along b and 0.43 along c. Tunnelling isn't calculated again for the mean values without four-phonon scattering and with one isotope of each element, but is held at 0.19 W/(m K).", "By the fitted force constants, the lowest optical mode at Γ is 28 cm⁻¹, moving the atoms mostly along b, with 36% of its kinetic energy on Se (19% on Se2 and 15% on Se3), 33% on Ag (32% on Ag2) and 31% on Sm; and the lowest mode of the waves that double the cell, at q = (0, 0, 1/2), is 17 cm⁻¹, with 35% of its kinetic energy on Se (15% on Se2 and 14% on Se3), 30% on Ag (22% on Ag2) and 28% on Sm. Under 40 cm⁻¹ the fit can be off by tens of cm⁻¹, and can hide a weak instability. A mode can be low because its atoms are heavy, so these shares needn't show which atom is held most loosely.", "At 600 K its phonons are strongly damped. Heat then also shifts their frequencies, which is left out, and can change the value by a third or more. The 4f levels of Sm, which scatter phonons and hold heat in a real crystal, are left out.", "A separate calculation of its harmonic spectrum, by frozen waves, found no imaginary mode at its own wavevectors."]}, "run_times": {"this_property": ["Drawing of randomly displaced supercells: 2 s on 4 vCPUs (AMD EPYC).", "Our DFT code, r²SCAN+rVV10 single point, 68 runs: from 14 s (88 atoms, 2 k-points) to 2.3 min (110 atoms, 12 k-points) on 16 vCPUs, summing to 33 min.", "Our DFT code, r²SCAN DFPT permittivity and Born charges with their ground state (22 atoms, 40 k-points, 640-point k-mesh for the field's response in a reduced basis): 12 min on 32 vCPUs (AMD EPYC).", "phono3py and FourPhonon, phonon Boltzmann transport with three-phonon scattering and randomly sampled four-phonon processes, after a fit of force constants to given forces (22 atoms, 234 three-phonon q-points): 3.8 min on 16 vCPUs (AMD EPYC).", "Together these used 16 vCPU-hours."]}}